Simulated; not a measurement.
{"material": "amorphous Ge₃₁Te₄₈Se₂₁", "nominal_atomic_percent": {"Ge": 31.0, "Se": 21.0, "Te": 48.0}, "how_its_cells_were_made": "A learned potential (a NEP) cooled 6 melts of about 100 atoms (starting temperature 1200 K) at 0.7 K/ps, under 0.3 GPa, and another, PET-MAD, annealed them. VASP, in r²SCAN+rVV10 without spin, then relaxed each glass's atoms and volume at 0 K. The melts were cooled under a load, which was chosen to bring six trial glasses near their measured densities. So fast a quench leaves more disorder than a real glass has, and the composition may really crystallise or unmix.", "cells": 6, "density": {"method": "The volume that VASP's r²SCAN+rVV10 gave after the learned potential's quench.", "known_error": "It was about 4% under the measured density in 32 chalcogenide glasses and films.", "g_per_cm3": 5.01}, "thermal_conductivity": {"method": "Calculated by the harmonic theory of Allen and Feldman, in r²SCAN+rVV10 without spin, by our plane-wave PAW DFT code. That relaxed each cell's atoms again at its volume, to 0.003 eV/Å, and found its force constants by perturbation theory, at 300 eV and Γ. They were interpolated to 4×4×4 wavevectors, with the long-ranged forces of the Born charges. Those forces are left out in cells 3 and 4, where the filled and empty levels at that k-point, which may be a defect's, lie within 0.5 eV, and the levels there are smeared by 0.05 eV. A mode's diffusivity sums its couplings to the others by the heat flux, and we gave that sum's delta function a Gaussian's standard deviation of 0.31 to 0.32 meV, which is four spacings of the lower half of the modes. The modes have Bose–Einstein statistics, and the structure is frozen at every temperature. Anharmonicity, the long free paths of sound waves, any electrons' heat and a film's interfaces are left out.", "known_error": "It usually reads low, and it failed its check on changes. For about 35 chalcogenide glasses and films at room temperature, it gave a median of about 0.75 of the measured value, and 0.6 to 1.15 for eight in ten. Most bulk selenides read about 0.7, as did Ge₂Sb₂Te₅, the best-measured film, while one laboratory's films and two Te-rich glasses mostly read high. It followed the changes among bulk Ge–Ga–Se glasses, but among like tellurides it did worse than assuming none. Other temperatures are unchecked, and many such glasses soften or crystallise below 600 K.", "numerical_tests": "In tests on about ten chalcogenide cells, another k-point moved the value at 300 K by up to 4%, and the recommended 500 eV by about 1% at most. Leaving out the Born charges' forces lowered it by 2 to 6%. VASP's force constants, with our own sum, gave 7% more in one cell. Twice the atoms moved GeSe₂'s by −1 ± 3%.", "at_300_k_w_per_m_k": 0.125, "its_standard_error_over_the_cells": 0.003, "by_cell_at_300_k_w_per_m_k": {"1": 0.129, "2": 0.131, "3": 0.114, "4": 0.13, "5": 0.116, "6": 0.132}, "thermal_diffusivity_at_300_k_mm2_per_s": 0.105, "by_temperature_w_per_m_k": {"100 K": 0.118, "150 K": 0.122, "200 K": 0.124, "250 K": 0.125, "300 K": 0.125, "400 K": 0.126, "500 K": 0.126, "600 K": 0.126}}, "minimum_thermal_conductivity": {"method": "Cahill and Pohl's formula, for comparison, with the speeds of sound from Voigt's averages of VASP's r²SCAN+rVV10 elastic constants. For those a learned potential proposed how the ions follow a strain.", "known_error": "It reads high. For about 35 chalcogenides, the value at 300 K was a median 1.3 times the measured one, and 1.1 to 2.1 for eight in ten. Such cells' Young's moduli average about 14% under the measured ones, so the speeds are probably a little low.", "longitudinal_and_transverse_speeds_km_per_s": [2.22, 1.22], "at_300_k_w_per_m_k": 0.25, "at_high_temperature_w_per_m_k": 0.25}, "thermodynamics": {"method": "Our harmonic sums over the same r²SCAN+rVV10 modes of our DFT code, at constant volume.", "known_error": "They weren't checked against measurements. They leave out anharmonicity, expansion, the glass transition and the configurational entropy.", "heat_capacity_j_per_g_k": {"100 K": 0.187, "150 K": 0.215, "200 K": 0.228, "250 K": 0.235, "300 K": 0.239, "400 K": 0.243, "500 K": 0.245, "600 K": 0.246}, "vibrational_entropy_at_300_k_j_per_k_and_mole_of_atoms": 45.0, "zero_point_energy_mev_per_atom": 22.8}, "vibrations": {"method": "Our sums over the same harmonic r²SCAN+rVV10 modes and Allen–Feldman diffusivities of our DFT code, with the cells pooled. A participation ratio is 1 where all atoms share a mode's energy equally.", "known_error": "They weren't checked against measurements. In four cells of various glasses, VASP's wavenumbers agreed within about 5 cm⁻¹ (root mean square). So small a cell describes the lowest band poorly, and overstates a localised mode's participation ratio.", "columns": ["per cent of the modes", "their mean diffusivity in mm²/s", "per cent of the conductivity at 300 K", "their mean participation ratio at Γ", "per cent of the infrared intensity at Γ, by the Born charges of cells 1, 2, 5 and 6"], "by_wavenumber_per_cm": {"0 to 20": [3.0, 0.453, 13.7, 0.35, 0.5], "20 to 40": [10.4, 0.262, 26.9, 0.43, 2.7], "40 to 60": [13.6, 0.185, 24.8, 0.43, 4.9], "60 to 80": [14.3, 0.129, 18.1, 0.44, 6.3], "80 to 100": [10.6, 0.081, 8.4, 0.37, 6.4], "100 to 120": [5.5, 0.035, 1.9, 0.23, 5.7], "120 to 140": [4.8, 0.022, 1.0, 0.15, 6.8], "140 to 160": [5.8, 0.021, 1.2, 0.13, 7.1], "160 to 180": [5.1, 0.012, 0.6, 0.1, 5.4], "180 to 200": [4.1, 0.011, 0.4, 0.08, 7.2], "200 to 220": [5.2, 0.017, 0.8, 0.09, 9.6], "220 to 240": [5.8, 0.016, 0.8, 0.09, 12.5], "240 to 260": [4.9, 0.018, 0.8, 0.1, 12.7], "260 to 280": [3.7, 0.009, 0.3, 0.08, 7.0], "280 to 300": [2.6, 0.007, 0.2, 0.06, 4.7], "300 to 320": [0.5, 0.002, 0.0, 0.05, 0.7]}}, "dielectric_response": {"method": "Perturbation theory in r²SCAN+rVV10 by our DFT code, on one shifted k-point, with the ions' part from the harmonic modes at Γ. One soft mode can dominate that part in a cell, so these are medians over cells 1, 2, 5 and 6.", "known_error": "These weren't checked against measurements, and defect levels in a quenched cell's gap can inflate them. In 99 chalcogenide cells the electronic constant was a median 6% above that of a method in VASP, and the static one 9%. In cells 1, 2, 5 and 6, the program warned that the k-points may be too few for this response.", "electronic_dielectric_constant": 12.4, "static_dielectric_constant": 21.1, "mean_born_charges_e": {"Ge": 2.15, "Se": -1.64, "Te": -0.68}}, "run_times": ["r²SCAN+rVV10 relaxation, perturbation theory with a field and Allen–Feldman sums in our DFT code, 4 runs (100 atoms): 2,805 to 2,929 s each on 16 vCPUs (AMD EPYC).", "r²SCAN+rVV10 relaxation, perturbation theory and Allen–Feldman sums in our DFT code, 2 runs (100 atoms): 2,577 to 2,662 s each on 16 vCPUs (AMD EPYC)."]}